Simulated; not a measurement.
{"property": "adsorption energy", "adsorbate": "Ta(NtBu)(NEt2)3", "adsorbate_name": "(tert-butylimido)tris(diethylamido)tantalum", "adsorbate_formula": "C16H39N4Ta", "surface": "Ru(0001), with a quarter layer of O in hcp hollows (2×2)", "series": ["Adsorption of compounds of Ta on Ru(0001), with a quarter layer of O in hcp hollows (2×2), changing the ligands", "Adsorption of Ta(NtBu)(NEt2)3 on metals with adsorbed O, changing the metal, with its usual cover of O", "Adsorption of Ta(NtBu)(NEt2)3 on the metals, nitrides and oxides that meet in selective deposition, changing the surface", "Adsorption of Ta(NtBu)(NEt2)3 on Ru(0001), changing how the surface is ended"], "definition": "The energy of the slab with one adsorbate, less those of the relaxed clean slab and the free adsorbate, so that a negative one means binding. It has no zero-point, thermal or spin–orbit term.", "method": "Plane-wave PAW DFT, with a dipole correction and Gaussian smearing of 0.2 eV, extrapolated to none. r²SCAN+rVV10 relaxed the slabs at a cutoff of 570 eV with a shifted 2×2 mesh, and their energies are single points with a shifted 3×3 mesh. rev-vdW-DF2 and vdW-DF2 each relaxed the lowest structure and its references again, with no search of its own (so a looser form may be lower in it) and with the slab scaled to its own lattice, at 510 eV (570 for vdW-DF2). The free adsorbate is in a box, at Γ with 0.01 eV of smearing, relaxed from a conformer that the learned potential OrbMol chose. The DFT code's cutoffs are the middle of a smooth edge, and its single points have its search for lower electronic states. The slab's runs have no spin.", "slab": "The slab was cut from the bulk crystal, with 4 atomic layers. The lowest 2 are held at the bulk's places. Its pattern was then repeated in a wider cell. Its cell has 112 Ru and 7 O, and one adsorbate on one side, which is 0.57 per nm².", "search": "The learned potential PET-MAD with D3 and another learned potential proposed poses from 240 starts and 48 further moves. DFT took a few steps in 10 trials, and went on to relax 4. The search was for the whole molecule, and didn't look for its reactions, whose products may lie much lower. Starts were put in contact, so a barrier may lie between the gas and a structure here.", "known_errors": "This sort of face wasn't checked against measurements. On others r²SCAN+rVV10 mostly bound small adsorbates too strongly, with mean errors of 23% for atoms, radicals and CO on bare metals, 31% for other molecules there and 41% on bare conducting compounds. Against the RPA on its own structures, on Cu, Ru, Mo and TiN, r²SCAN+rVV10 bound molecules more strongly by 0.42 eV on average (44%, in 38 cases), and atoms and radicals by 0.45 eV (12%, in 17). rev-vdW-DF2 did so by 21% and 13%. In 70 random cases, two searches that were at least as thorough as this one differed by over 0.05 eV in five (by up to 1.2 eV, or about 50%), and in a sixth only one of them found a minimum with the molecule whole. So a lower structure is missed in a few per cent or more. In 25 cases, 1.3 to 2 times the area moved the energy by 0.02 eV on average (1%), and 0.19 at most. On ten metallic faces two more held layers moved CO's and O's energies by 0.06 eV on average (2%), and by 0.13 at most.", "adsorption_energy_eV": {"r²SCAN+rVV10": -2.5, "rev-vdW-DF2": -1.96, "vdW-DF2": -1.45}, "agreement": "The 3 functionals agree on the sign. They span 1.05 eV, or 42% of r²SCAN+rVV10's value.", "log10_of_the_desorption_rate_per_s": {"about": "Only an estimate, which takes the binding energy for the barrier. Its prefactor of 1e16 per second is assumed, and could be off by two or three powers of ten. Each 0.1 eV of error in the energy is about another, and r²SCAN+rVV10 mostly binds too strongly, so the true rate is probably higher, and may lie outside the range. A reaction may come first.", "150 °C": {"r²SCAN+rVV10": -14, "range_over_the_functionals": [-14, -1]}, "300 °C": {"r²SCAN+rVV10": -6, "range_over_the_functionals": [-6, 3]}}, "in_r²SCAN+rVV10": {"geometry": {"about": "A bond here is a distance within 0.4 Å of the sum of two covalent radii, or 0.3 Å with H.", "binding": "Its Ta is bonded to 1 O of the surface; 3 of its H are each bonded to 1 Ru of the surface.", "bonds_to_the_surface": {"adsorbate Ta (which had bonds to 4 N) to surface O (which had bonds to 3 Ru)": {"ang": [2.37], "bond_index_ICOBI": [0.26]}, "adsorbate H (which had bonds to 1 C) to surface Ru": {"ang": [1.84, 1.9, 2.03], "bond_index_ICOBI": [0.15, 0.12, 0.06]}}, "height_of_its_lowest_C_over_the_outermost_O_ang": 1.64, "its_most_changed_bonds_free_and_adsorbed_ang": {"C–H": [[1.1, 1.2], [1.1, 1.181], [1.092, 1.121], [1.101, 1.113]], "C–N": [[1.458, 1.392], [1.461, 1.417], [1.459, 1.45], [1.434, 1.431]], "Ta–N": [[2.0, 2.048], [2.015, 2.061], [1.984, 2.012], [1.782, 1.78]]}, "largest_move_in_the_slab_but_for_H_ang": {"O": 0.18}, "shortest_distance_to_its_periodic_images_ang": 4.76}, "parts_of_the_energy_eV": {"straining_the_slab": 0.18, "straining_the_adsorbate": 1.44, "between_its_periodic_images_without_the_slab": -0.02, "joining_the_two_in_those_shapes": -4.1}, "rVV10's_term_within_the_whole_eV": -1.63, "bader_charges_e": {"net_on_the_adsorbate's_atoms": 0.45, "at_its_closest_bonds_before_and_after": {"adsorbate Ta (which had bonds to 4 N)": [2.5, 2.56], "surface O (which had bonds to 3 Ru)": [-0.93, -1.07], "adsorbate H (which had bonds to 1 C)": [-0.03, -0.1], "surface Ru": [-0.01, 0.01]}}, "dipole_of_the_free_adsorbate_debye": 1.63, "work_function_clean_and_covered_eV": [5.29, 4.13], "d_band_centre_of_the_clean_site_from_the_fermi_level_eV": {"Ru": -1.64}, "other_relaxed_structures": [{"binding": "Its Ta is bonded to 1 O of the surface; 1 of its N is bonded to 1 Ru of the surface; 2 of its H are each bonded to 1 Ru of the surface.", "closest_bonds": ["adsorbate Ta (which had bonds to 4 N) to surface O (which had bonds to 3 Ru), 2.23 Å", "adsorbate N (which had bonds to 2 C and 1 Ta) to surface Ru (which had 1 O among its neighbours), 2.25 Å"], "energy_from_the_same_zero_eV": -2.4}, {"binding": "Its Ta is bonded to 1 O of the surface; 1 of its H is bonded to 1 Ru of the surface; 1 of its N is bonded to 1 Ru of the surface; 1 of its C is bonded to 1 Ru of the surface.", "closest_bonds": ["adsorbate Ta (which had bonds to 4 N) to surface O (which had bonds to 3 Ru), 2.32 Å", "adsorbate H (which had bonds to 1 C) to surface Ru, 1.88 Å"], "energy_from_the_same_zero_eV": -2.32}, {"binding": "2 of its H are each bonded to 1 Ru of the surface.", "closest_bonds": ["adsorbate H (which had bonds to 1 C) to surface Ru, 1.91 Å", "adsorbate H (which had bonds to 1 C) to surface Ru, 2.06 Å"], "energy_from_the_same_zero_eV": -2.31}], "structure": {"about": "In Å, from the slab's nearest atom, with z along the outward normal.", "cell_ang": [[14.271, 0.0, 0.0], [-7.136, 12.359, 0.0], [0.0, 0.0, 31.0]], "adsorbate": ["Ta -1.81 -2.45 3.75", "C -5.24 -1.60 5.35", "C -4.64 -1.03 4.05", "C -5.48 -1.57 2.88", "C -4.69 0.50 4.07", "N -3.29 -1.48 3.88", "H -5.19 -2.69 5.34", "H -6.28 -1.29 5.46", "H -4.68 -1.23 6.21", "H -6.51 -1.19 2.89", "H -5.49 -2.66 2.87", "H -4.97 -1.18 1.96", "H -4.27 0.91 3.15", "H -4.11 0.87 4.92", "H -5.72 0.86 4.16", "C -0.59 -0.87 7.30", "C -1.78 -1.61 6.70", "N -1.42 -2.62 5.72", "C -0.52 -3.64 6.23", "C -1.05 -4.39 7.45", "H 0.02 -0.43 6.51", "H 0.04 -1.52 7.90", "H -0.94 -0.06 7.95", "H -2.43 -0.89 6.21", "H -2.37 -2.07 7.51", "H 0.46 -3.21 6.49", "H -0.33 -4.37 5.44", "H -1.12 -3.75 8.33", "H -0.39 -5.22 7.70", "H -2.04 -4.80 7.25", "C -0.78 -6.64 3.52", "C -1.11 -5.30 2.90", "N -2.05 -4.47 3.58", "C -3.10 -5.11 4.37", "C -4.28 -5.66 3.59", "H 0.03 -7.11 2.94", "H -1.63 -7.32 3.51", "H -0.43 -6.52 4.55", "H -1.53 -5.56 1.83", "H -0.19 -4.74 2.69", "H -2.67 -5.90 4.99", "H -3.46 -4.34 5.07", "H -3.98 -6.48 2.94", "H -5.05 -6.03 4.27", "H -4.73 -4.88 2.96", "C -0.86 1.01 3.64", "C 0.07 0.00 3.00", "N -0.12 -1.32 3.42", "C 1.06 -2.16 3.44", "C 2.20 -1.69 4.34", "H -1.90 0.74 3.47", "H -0.68 2.01 3.24", "H -0.68 1.02 4.72", "H 1.11 0.32 3.04", "H -0.18 0.08 1.83", "H 0.76 -3.17 3.76", "H 1.45 -2.31 2.41", "H 2.99 -2.44 4.34", "H 2.64 -0.76 3.97", "H 1.85 -1.54 5.36"], "nearest_atoms_of_the_slab": ["Ru 0.00 0.00 0.00", "Ru -1.03 -5.31 0.01", "Ru -5.09 -1.77 0.03", "O -1.02 2.95 1.21", "O -3.05 -7.67 1.21", "O -1.97 -2.40 1.38", "Ru 1.99 -1.84 0.09", "O 3.07 -0.58 1.23", "O -6.11 1.17 1.21", "O -7.12 -4.12 1.23", "Ru -3.60 -6.10 0.08", "Ru -4.48 0.87 0.09", "O 2.04 -5.88 1.24", "Ru -1.43 -7.98 0.08", "Ru -0.42 -2.68 0.08", "Ru -5.51 -4.44 0.09", "Ru 0.98 -7.14 0.09", "Ru -3.10 -3.60 0.11", "Ru -2.10 1.69 0.09", "Ru -2.56 -0.83 0.12", "Ru 1.51 -4.34 0.08", "Ru -7.20 -0.06 0.08", "Ru 0.61 2.64 0.09", "Ru 2.53 0.97 0.09", "Ru -7.68 -2.57 0.09", "Ru -6.12 -7.07 -0.01", "Ru -4.14 -8.91 0.09", "Ru 4.08 -3.54 0.00"]}}, "as_the_other_functionals_relaxed_it": {"rev-vdW-DF2": {"lattice_longer_by_percent": 0.5, "bond_from_its_Ta_to_O_ang": 2.43}, "vdW-DF2": {"lattice_longer_by_percent": 3.6, "binding": "Its H is near enough to the surface's Ru for a long or partial bond.", "distance_from_its_H_to_Ru_ang": 2.19}}, "orbital_levels_from_the_vacuum_eV": {"about": "An empty level within 1.2 eV of the vacuum is left out.", "r²SCAN+rVV10": {"free_adsorbate": {"highest_filled": -4.75}}}, "runs_below": "They are those on the slab with its adsorbate, and any that ran out of memory. The references' had like inputs, and are left out with their warnings. The first steps were stopped after six on purpose, which the DFT code can call a failure.", "run_times": ["relaxations with a learned potential, and not DFT (179 atoms): 45 s on one shared H100.", "search for poses with the learned potential PET-MAD-S 1.6.0 and D3 (179 atoms): 3,964 s on 16 vCPUs (AMD EPYC).", "r²SCAN+rVV10 first steps from several poses in the DFT code, 3 runs (179 atoms): 869 to 2,537 s each on 16 vCPUs (AMD EPYC, Intel Xeon).", "r²SCAN+rVV10 relaxation, 4 runs (179 atoms): 784 to 3,077 s each on 16 vCPUs (AMD EPYC, Intel Xeon).", "r²SCAN+rVV10 single point, 4 runs (179 atoms): 523 to 1,048 s each on 32 vCPUs (AMD EPYC, Intel Xeon).", "rev-vdW-DF2 relaxation (179 atoms): 1,884 s on 16 vCPUs (Intel Xeon).", "rev-vdW-DF2 single point (179 atoms): 153 s on 32 vCPUs (AMD EPYC).", "vdW-DF2 relaxation (179 atoms): 1,352 s on 16 vCPUs (AMD EPYC).", "vdW-DF2 single point (179 atoms): 299 s on 32 vCPUs (Intel Xeon).", "run in the DFT code that needed more memory: 37 s on 8 vCPUs (AMD EPYC)."]}